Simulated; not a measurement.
{"formula": "Sr2CePuN4", "space_group": "P2/m", "property": "magnetic ground state among collinear orders", "method": {"name": "r²SCAN", "program": "dft", "known_error": "On compounds of Ce, Yb and the actinides in our tests, it told rightly whether a magnet has a net moment or is an antiferromagnet in 29 of 41, and gave moments to 30 of 43 that have no magnetic order."}, "notes": ["The moments are spins alone, and a site's is that within a sphere whose radius is about 0.4 of its atom's shortest bond.", "A label such as N1 counts that element's sites, in the structure's order.", "The values with spin–orbit coupling rest on a further run, with no atom moved and the spins started along c. All the others leave it out. A small change in an actinide's spin doesn't show that the coupling matters little.", "A partly filled 5f shell has several states in r²SCAN, and a calculation can end in one that is up to 0.1 eV per atom above the lowest, with another gap and another ranking of the magnetic orders.", "The moments on plutonium are the spins alone, without the orbital moment, which opposes the spin and is usually as large or larger. The real moments on plutonium, and their order, may be quite different, or they may vanish.", "This is the lowest state found from nine collinear starts.", "r²SCAN puts the filled 5f levels of plutonium too high and the empty ones too low, so the real gap may be much wider than r²SCAN's."], "values": {"magnetic_order": "antiferromagnetic", "kind_of_order_is_decided_in_this_method": null, "net_moment_μB_per_formula_unit": 0.0, "site_moments_μB": {"Ce": [0.1, -0.1], "Pu": [3.71, -3.71], "N1": [0.04, -0.04], "N2": [0.13, -0.13]}, "with_spin_orbit": {"sizes_of_spin_moments_μB": {"Pu": 3.51}}, "without_it_on_the_same_k_points": {"sizes_of_spin_moments_μB": {"Pu": 3.71}}, "list_of_orders": null}, "structure": {"cell": {"a": 6.262, "b": 3.596, "c": 6.35, "beta": 109.59}, "sites": [["Sr", "1a", 0, 0, 0], ["Sr", "1e", 0.5, 0.5, 0], ["Ce", "1f", 0, 0.5, 0.5], ["Pu", "1g", 0.5, 0, 0.5], ["N", "2m", 0.2359, 0, 0.708], ["N", "2n", 0.2739, 0.5, 0.296]], "relaxed_in": "r²SCAN", "starting_structure": "a calculated one from the Alexandria database"}, "ground_state": {"method": "r²SCAN", "program": "dft", "energy_above_hull_meV_per_atom": 8}, "notes_on_the_results": {"notes": ["A run with spin–orbit coupling can settle in several states, so it was started both afresh and from the saved density of a run without the coupling. The start from the density gives the values with the coupling, since it ended 11 meV per Pu atom below the fresh start, which had a gap of 0.72 eV. These starts can't rule out a still lower state. Each run that read the density was on the DFT code, and its time includes a repeat of the run that saved it.", "Spins are parallel out to 6.26 Å, and opposed in all of the Pu–Pu pairs at 6.35 Å and in none at 7.19 Å. The spins form alternating (001) layers, 6.0 Å apart.", "The runs that ranked the magnetic orders may have filled the f orbitals differently, so their differences in energy aren't given. Another order may be as low or lower, so the one that is given isn't established."]}}